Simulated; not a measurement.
{"formula": "LaInGe", "space_group": "P3m1", "property": "band gap", "method": {"name": "HSE06, without phonons or spin–orbit coupling, but for the values that name the coupling", "program": "dft", "known_error": "In our tests HSE06 closed several narrow gaps, of up to 0.3 eV, and an optical one of 0.75 eV. A zero can also be false where the real crystal has a lower symmetry."}, "notes": ["The change that spin–orbit coupling makes to the gap is from HSE06 made self-consistent with it."], "values": {"band_gap_eV": 0.0, "band_gap_with_spin_orbit_eV": 0.0}, "structure": {"cell": {"a": 4.43, "c": 4.815}, "sites": [["La", "1a", 0, 0, 0], ["In", "1b", "1/3", "2/3", 0.4332], ["Ge", "1c", "2/3", "1/3", 0.6355]], "relaxed_in": "r²SCAN", "starting_structure": "a calculated one from the Alexandria database"}, "ground_state": {"method": "r²SCAN", "program": "dft", "energy_above_hull_meV_per_atom": 19, "band_gap_eV": 0.0, "magnetic_order": "none"}, "notes_on_the_results": {"notes": ["The valence and conduction bands overlap, by at least 0.59 eV.", "With the coupling, the valence and conduction bands overlap, by at least 0.53 eV."]}, "run_times": {"this_property": ["HSE06 single point with band energies (3 atoms, 180 k-points, bands at 8 k-points): 15 s on 16 vCPUs (Intel Xeon).", "r²SCAN+SOC single point with band energies (3 atoms, 448 k-points, with a search for the band edges over many further k-points): 19 s on 16 vCPUs (Intel Xeon).", "HSE06+SOC single point with band energies (3 atoms, 180 k-points, bands at 4 k-points): 71 s on 16 vCPUs (AMD EPYC).", "Together these used 28 vCPU-minutes."]}}